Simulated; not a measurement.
{"formula": "CaCrF6", "space_group": "Fm-3m", "property": "orbital make-up of the electronic states", "method": {"name": "r²SCAN+U (U = 1 eV on Cr), with Löwdin's projections of the states", "program": "our DFT code", "known_error": "In our tests on eleven compounds of Cr to Ni, VASP's U, which acts on other orbitals than our DFT code's, gave the d states 1 to 9 points more of the valence edge, in one made the lowest empty state another band's, and moved the d states' centre up by up to 0.4 eV and the anion's p down by up to 0.6 in the five where those were compared, while another choice of orbitals often changes a share by 10 to 60% of itself."}, "notes": ["Our DFT code projects the states on free atoms' orbitals, made orthogonal by Löwdin's method, and our own script averages over energy, so counts and shares are approximate.", "A shell's centre is the mean energy of the middle 80% of its filled states, over all its element's atoms, and its marks are the means around their 10% and 90% points. Its count includes its share of the bonds, so a formally empty shell has one too.", "What a shell has below the lowest energy that is counted, as in the 2s bands of N, O and F, is left out, so its count can be short.", "Energies are from the valence-band top, and states are counted down to −12 eV. A shell may have gaps between its marks, so its centre is a mean and needn't be a level. Weight in a distant band can pull a mark far out, and the centre too.", "The U lowers the filled states of the shell that it acts on and raises the empty ones, so these figures depend on its size.", "The shares of the highest filled and the lowest empty state are means over any states that are degenerate with them. Those within 0.3 eV can differ, since a flatter band nearby can outweigh that state.", "The rest of the states lies in shells that aren't named, such as most elements' outer s, or in no orbital, as between the atoms. Most metals' empty p shells aren't projected on, so their neighbours' counts and shares take in part of that weight.", "The empty d shell of Ca is projected on for the shares, and not for the counts.", "The d shell of Ca is wide enough to take in part of the neighbours' states, so its weight in the filled states can be too high.", "The remaining notes are on the crystal's structure and ground state.", "In our tests on five chlorides and bromides, the gap in r²SCAN with a U was up to 1.5 eV too narrow. We have tested no fluoride, whose gap may be several eV too narrow.", "r²SCAN+U can choose the wrong magnetic order, or give one to a crystal that really has none."], "caution": "The crystal's structure or ground state is in some doubt; see the notes after the results.", "values": {"filled_shells": {"Cr 3d": {"electrons_per_atom": 3.6, "centre_eV": -3.36, "lower_mark_eV": -5.1, "upper_mark_eV": -0.1}, "F 2p": {"electrons_per_atom": 5.6, "centre_eV": -2.96, "lower_mark_eV": -4.8, "upper_mark_eV": -1.7}}, "shares_within_0.3_eV_of_the_valence_band_top_percent": {"Cr 3d": 53, "F 2p": 41, "Ca 3d": 1, "the rest": 4}, "shares_within_0.3_eV_of_the_conduction_band_bottom_percent": {"Cr 3d": 69, "F 2p": 26, "Ca 3d": 1, "the rest": 4}, "shares_of_the_highest_filled_state_percent": {"Cr 3d": 53, "F 2p": 44, "the rest": 3}, "shares_of_the_lowest_empty_state_percent": {"Cr 3d": 71, "F 2p": 22, "Ca 3d": 3, "the rest": 4}, "other_spins_edge_below_the_valence_band_top_eV": 1.46, "other_spins_edge_above_the_conduction_band_bottom_eV": 1.51, "top_and_bottom_have_opposite_spins": false}, "structure": {"cell": {"a": 8.139}, "sites": [["Ca", "4a", 0, 0, 0], ["Cr", "4b", 0.5, 0.5, 0.5], ["F", "24e", 0.276, 0, 0]], "relaxed_in": "r²SCAN+U (U = 1 eV on Cr)", "starting_structure": "a calculated one from the Alexandria database"}, "ground_state": {"method": "r²SCAN+U", "program": "our DFT code", "energy_above_hull_meV_per_atom": 9, "magnetic_order": "ferromagnetic", "kind_of_order_is_decided_in_this_method": false}, "notes_on_the_results": {"notes": ["The remaining notes are on the crystal's structure and ground state.", "The crystal lies 9 meV per atom above another structure of this formula, a measured one (COD 1525280) in space group R-3.", "The magnetic order is undecided, since the lowest states are too close to rank with confidence.", "The gap depends on the order: in r²SCAN+U and on the same k-points, another state, with opposed spins and no net moment, has a gap that is 0.12 eV wider.", "The electrons with a U may settle in several states, and this is the lowest that a search found in this cell."]}, "run_times": {"this_property": ["Our DFT code, r²SCAN+U single point with density of states, 2 runs (8 atoms, 6×6×6 k-mesh, 12×12×12 k-mesh for the density of states, spin-polarised): 14 to 18 s each on 16 vCPUs (AMD EPYC).", "Of these, the runs added for the analysis of the shells (methods run: r²SCAN+U) used 3.7 vCPU-minutes.", "Of these, the runs added for the analysis of the band edges (methods run: r²SCAN+U) used 4.8 vCPU-minutes.", "A calculation may also rest on runs that weren't added for it."]}}